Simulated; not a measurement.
{"formula": "TiCuSiAs", "space_group": "P4/nmm", "property": "relaxed structure and formation energy", "method": {"name": "r²SCAN", "program": "dft", "known_error": "On compounds other than oxides and halides in our tests, it missed measured formation enthalpies by 0.06 eV per atom and volumes by 1.6% on average. Its competing phases and elements may have used any of our builds. Put on one zero, their energies agreed within 0.13 meV per atom in nine of ten, but about one magnetic run in fifty ended in another state."}, "notes": ["A learned potential took the relaxation's first steps, and DFT finished it. No distortion of lower symmetry was looked for, except any that an order of spins or orbitals brings, so the crystal may be unstable against one.", "The hull is built from a list of measured and predicted phases of these elements, in the same method. Most of those were relaxed by a learned potential and then loosely by DFT, which in a few left the potential's cell as it was.", "In our tests the cohesive energies of 22 transition metals missed by 0.4 eV per atom on average, and a compound carries its elements' errors in proportion.", "The states at the Fermi level are averaged over about 0.1 eV.", "Our list of phases has no other structure of this formula, so none was compared.", "The relaxed crystal is itself among the listed phases, one from the Materials Project."], "structure": {"origin_choice": 2, "cell": {"a": 3.533, "c": 9.339}, "sites": [["Ti", "2c", 0.25, 0.25, 0.285], ["Cu", "2a", 0.75, 0.25, 0], ["Si", "2b", 0.75, 0.25, 0.5], ["As", "2c", 0.25, 0.25, 0.8108]], "relaxed_in": "r²SCAN", "before_relaxation": {"source": "a calculated one from the Materials Project", "space_group": "P4/nmm", "origin_choice": 2, "cell": {"a": 3.569, "c": 9.243}, "sites": [["Ti", "2c", 0.25, 0.25, 0.2833], ["Cu", "2a", 0.75, 0.25, 0], ["Si", "2b", 0.75, 0.25, 0.5], ["As", "2c", 0.25, 0.25, 0.8071]]}}, "values": {"formation_energy_eV_per_atom": -0.509, "energy_above_hull_meV_per_atom": 47, "cohesive_energy_eV_per_atom": 4.54, "band_gap_eV": 0.0, "states_at_fermi_level_per_eV_per_atom": 0.24, "unenhanced_sommerfeld_coefficient_mJ_per_K2_per_mol_of_atoms": 0.56, "density_g_per_cm3": 6.11, "volume_Å3_per_atom": 14.57, "magnetic_order": "none", "dimensions_of_bonding": 3, "is_polar": false, "nearest_neighbours_Å": {"Cu–As": 2.5, "Cu–Cu": 2.5, "Si–Si": 2.5, "Ti–As": 2.65}, "neighbours": {"Ti": "4 As at 2.65 Å, 4 Si at 2.67 Å and 4 Cu at 3.19 Å", "Cu": "4 Cu at 2.50 Å, 4 As at 2.50 Å and 4 Ti at 3.19 Å [CuAs₄ tetrahedron, angles 90 to 120°]", "Si": "4 Si at 2.50 Å and 4 Ti at 2.67 Å", "As": "4 Cu at 2.50 Å and 4 Ti at 2.65 Å"}, "shortest_distances_of_other_pairs_Å": {"Ti–Ti": 3.53}, "lowest_mixture_of_other_formulas": [{"formula": "TiAs", "space_group": "P6_3/mmc", "share_of_atoms": 0.5, "formation_energy_eV_per_atom": -1.06, "structure_is_from": "the Materials Project"}, {"formula": "Cu4Si", "space_group": "P2_13", "share_of_atoms": 0.312, "formation_energy_eV_per_atom": -0.081, "structure_is_from": "our own calculations"}, {"formula": "Si", "share_of_atoms": 0.188}], "energy_above_that_mixture_meV_per_atom": 47}, "notes_on_the_results": {"notes": ["Through its 4 As, Ti shares edges with 4 Ti and 4 Cu, and corners with 4 Ti (Ti–As–Ti 141°) and 8 Cu. Through its 4 As, Cu shares edges with 4 Ti and 4 Cu, and corners with 8 Ti and 4 Cu (Cu–As–Cu 90°). That count leaves out Si.", "The formation energy is relative to ω-Ti (lower in r²SCAN than its usual form), fcc Cu, diamond Si and black As (not its usual form).", "No lower state came from starting with parallel spins.", "It has no gap, as the valence and conduction bands overlap, by at least 0.60 eV."]}, "run_times": {"relaxation_and_ground_state": ["r²SCAN single point, 5 runs (8 atoms): from 6 s (294 k-points, light settings) to 12 s (768 k-points) on 4 vCPUs (AMD EPYC), summing to 44 s.", "r²SCAN relaxation (8 atoms, 324 k-points, 6 steps): 22 s on 4 vCPUs (AMD EPYC).", "r²SCAN single point with band energies, 3 runs (8 atoms, 384 k-points): from 9 s (bands at 10 k-points) to 13 s (bands at 186 k-points) on 4 vCPUs (AMD EPYC), summing to 34 s.", "r²SCAN single point with band energies (8 atoms, 384 k-points, bands at 592 k-points): 9 s on 16 vCPUs (AMD EPYC).", "Together these used 9.1 vCPU-minutes."]}}